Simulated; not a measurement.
{"formula": "Sr2CoUO6", "space_group": "P2_1/c", "property": "band gap", "method": {"name": "HSE06, without phonons or spin–orbit coupling, but for the values that name the coupling", "program": "dft", "known_error": "In our tests on 44 magnetic insulators of 3d metals, HSE06 missed the measured gap, mostly an edge of absorption, by 0.7 eV on average, and was usually too wide."}, "notes": ["Excitations within a partly filled d shell can absorb light far below this gap.", "That is with the moments along c, and is only an estimate, since a magnet's band edges may be other states in the two methods.", "Coordinates of k are in the reciprocal axes of the conventional cell.", "The remaining notes are on the crystal's structure and ground state.", "r²SCAN+U can choose the wrong magnetic order, or give one to a crystal that really has none."], "values": {"band_gap_eV": 2.99, "gap_type": "indirect, but nearly direct", "valence_top_at": "zone-boundary point k = (0, 0.5, 0.5)", "conduction_bottom_at": "zone-boundary point k = (0.5, 0, 0)", "least_direct_gap_eV": 3.02, "least_direct_gap_at": "zone-boundary point k = (0, 0.5, 0.5)", "band_gap_with_spin_orbit_eV": 2.77, "sizes_of_the_largest_moments_within_atomic_spheres_μB": {"Co": 2.63}}, "structure": {"cell": {"a": 5.793, "b": 5.839, "c": 10.008, "beta": 125.15}, "sites": [["Sr", "4e", 0.2402, 0.0365, 0.7486], ["Co", "2a", 0, 0, 0], ["U", "2d", 0.5, 0, 0.5], ["O", "4e", 0.1773, 0.2111, 0.4618], ["O", "4e", 0.2476, 0.7164, 0.4578], ["O", "4e", 0.3285, 0.0203, 0.252]], "relaxed_in": "r²SCAN+U (U = 2.3 eV on Co and 1 eV on uranium)", "starting_structure": "a calculated one from the Materials Project"}, "ground_state": {"method": "r²SCAN+U", "program": "dft", "energy_above_hull_meV_per_atom": 12, "band_gap_eV": 1.82, "band_gap_with_spin_orbit_eV": 1.6, "magnetic_order": "antiferromagnetic"}, "notes_on_the_results": {"notes": ["The gap with spin–orbit coupling is HSE06's, less the 0.22 eV that the coupling takes from the gap in r²SCAN+U on this structure."]}, "run_times": {"this_property": ["HSE06 single point with band energies (20 atoms, 24 k-points, bands at 4 k-points, spin-polarised): 7.2 min on 16 vCPUs (AMD EPYC)."]}}